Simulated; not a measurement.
{"formula": "Mo2RhPt6", "space_group": "C2/m", "property": "relaxed structure and formation energy", "method": {"name": "r²SCAN", "program": "our DFT code", "known_error": "On alloys and other crystals with few anions or none in our tests, it missed measured formation enthalpies by 0.05 eV per atom and volumes by 1.5% on average. Its competing phases and elements may have used any of our builds. Put on one zero, their energies agreed within 0.13 meV per atom in nine of ten, but about one magnetic run in fifty ended in another state."}, "notes": ["A learned potential took the relaxation's first steps, and DFT finished it. No distortion of lower symmetry was looked for, except any that an order of spins or orbitals brings, so the crystal may be unstable against one.", "The values with spin–orbit coupling rest on a further run, with no atom moved. All the others leave it out. In our tests on six compounds, our DFT code and VASP differed by 0.01 eV per atom on average in the coupling's effect on the formation energy.", "The hull is built from a list of measured and predicted phases of these elements, in the same method. Most of those were relaxed by a learned potential and then loosely by DFT, which in a few left the potential's cell as it was.", "In our tests the cohesive energies of 22 transition metals missed by 0.4 eV per atom on average, and a compound carries its elements' errors in proportion.", "The states at the Fermi level are averaged over about 0.1 eV.", "A label such as Pt1 counts that element's sites, in the structure's order.", "The formation energy is relative to bcc Mo, fcc Rh and fcc Pt.", "Our list of phases has no other structure of this formula, so none was compared."], "structure": {"cell": {"a": 8.816, "b": 3.894, "c": 8.335, "beta": 109.14}, "sites": [["Mo", "4i", 0.3329, 0, 0.7744], ["Rh", "2a", 0, 0, 0], ["Pt", "4i", 0.0017, 0, 0.677], ["Pt", "4i", 0.3281, 0, 0.4408], ["Pt", "4i", 0.3321, 0, 0.1048]], "relaxed_in": "r²SCAN", "before_relaxation": {"source": "a calculated one from the Alexandria database", "space_group": "C2/m", "cell": {"a": 8.877, "b": 3.925, "c": 8.392, "beta": 108.99}, "sites": [["Mo", "4i", 0.3327, 0, 0.7743], ["Rh", "2a", 0, 0, 0], ["Pt", "4i", 0.002, 0, 0.6766], ["Pt", "4i", 0.3281, 0, 0.4412], ["Pt", "4i", 0.3321, 0, 0.1053]]}}, "values": {"formation_energy_eV_per_atom": -0.29, "energy_above_hull_meV_per_atom": 14, "cohesive_energy_eV_per_atom": 5.93, "band_gap_eV": 0.0, "states_at_fermi_level_per_eV_per_atom": 0.75, "unenhanced_sommerfeld_coefficient_mJ_per_K2_per_mol_of_atoms": 1.76, "density_g_per_cm3": 18.0, "volume_Å3_per_atom": 15.02, "magnetic_order": "none", "formation_energy_with_spin_orbit_eV_per_atom": -0.278, "band_gap_with_spin_orbit_eV": 0.0, "states_at_fermi_level_with_spin_orbit_per_eV_per_atom": 0.73, "dimensions_of_bonding": 3, "is_polar": false, "nearest_neighbours_Å": {"Pt–Pt": 2.7, "Rh–Pt": 2.7, "Mo–Pt": 2.71}, "neighbours": {"Mo": "10 Pt at 2.71 to 2.81 Å and 2 Rh at 2.77 Å [cuboctahedron]", "Rh": "8 Pt (2 at 2.70, 4 at 2.76 and 2 at 2.77 Å) and 4 Mo at 2.77 Å [cuboctahedron]", "Pt1": "1 Rh at 2.70 Å, 3 Mo (2 at 2.73 and 1 at 2.76 Å) and 8 Pt at 2.74 to 2.94 Å [cuboctahedron]", "Pt2": "3 Mo (2 at 2.71 and 1 at 2.77 Å) and 9 Pt at 2.75 to 2.86 Å [cuboctahedron]", "Pt3": "5 Pt (2 at 2.70, 2 at 2.74 and 1 at 2.81 Å), 3 Rh (2 at 2.76 and 1 at 2.77 Å) and 4 Mo (1 at 2.76, 1 at 2.79 and 2 at 2.81 Å) [cuboctahedron]"}, "shortest_distances_of_other_pairs_Å": {"Mo–Mo": 3.89, "Rh–Rh": 3.89}, "lowest_mixture_of_other_formulas": [{"formula": "MoPt2", "space_group": "Immm", "share_of_atoms": 0.5, "formation_energy_eV_per_atom": -0.387, "structure_is_from": "the Materials Project"}, {"formula": "MoRh2Pt6", "space_group": "P4_2/mnm", "share_of_atoms": 0.5, "formation_energy_eV_per_atom": -0.221, "structure_is_by_analogy": true}], "energy_above_that_mixture_meV_per_atom": 14}, "notes_on_the_results": {"notes": ["No lower state came from starting with parallel or opposed spins."]}, "run_times": {"relaxation_and_ground_state": ["The learned potential PET-MAD, first guess at the structure, which DFT may not use (9 atoms): 11 s on 4 vCPUs (AMD EPYC).", "Our DFT code, r²SCAN single point, 8 runs (9 atoms): from 13 s (288 k-points, light settings) to 28 s (240 k-points, spin-polarised, light settings) on 4 vCPUs (AMD EPYC), summing to 2.5 min.", "Our DFT code, r²SCAN single point, 5 runs: from 10 s (9 atoms, 675 k-points) to 31 s (18 atoms, 144 k-points, spin-polarised, light settings) on 16 vCPUs (AMD EPYC), summing to 89 s.", "Our DFT code, r²SCAN relaxation, 2 runs (9 atoms): 11 s (288 k-points, 5 steps) and 17 s (675 k-points, 4 steps) on 16 vCPUs (AMD EPYC).", "Our DFT code, r²SCAN single point with band energies (9 atoms, 320 k-points, bands at 482 k-points): 19 s on 16 vCPUs (AMD EPYC).", "Our DFT code, r²SCAN single point with density of states (9 atoms, 144 k-points, 1,152-point k-mesh for the density of states): 11 s on 16 vCPUs (AMD EPYC).", "Our DFT code, r²SCAN+SOC single point with density of states (9 atoms, 144 k-points, 1,152-point k-mesh for the density of states): 42 s on 16 vCPUs (AMD EPYC).", "Together these used 61 vCPU-minutes."]}}